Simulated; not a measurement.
{"formula": "LaZnPO", "space_group": "P4/nmm", "property": "point defect", "of": {"defect": "N on O's site"}, "method": {"name": "r²SCAN supercell at one k-point, searched from several starting structures in PBEsol, relaxed in VASP, given its energies by single points in our DFT code, corrected for its size, and set against HSE06's band edges", "program": "VASP 6.6.1 for the supercells' structures, with our DFT code for their energies, our DFT code for the band edges and the permittivity, and pydefect 0.10.1 for the correction", "known_error": "Twenty-four acceptors' levels were 0.26 eV from measured ones on average, and mostly too deep; formation energies were 0.5 eV off for Schottky and Frenkel pairs, nearly all in halides, and a like calculation of neutral oxygen vacancies was 0.8 eV off. All those tests but the oxygen vacancies' had VASP's energies for the supercells, and not our DFT code's. The cells weren't relaxed again in our DFT code, which would usually change the energies only slightly."}, "notes": ["Charges from +1 to −1 were calculated, in a supercell of 64 atoms whose images lie 11.4 Å apart. There, at one mean-value k-point, away from Γ, VASP relaxed nine defect structures with PBEsol, and then, with r²SCAN, the best at each charge that the defect held. A relaxation stops, often at its first step in the second functional, once it is predicted to gain under 4 meV more in the first or 8 meV in the second, and that gain is counted. One that runs out of steps may have up to 50 meV left. The size correction (after Kumagai and Oba) uses a static permittivity of 19 to 26 by axis.", "N₂ and O₂ are taken as no richer than at 1000 K and 1 bar, and all else is at 0 K.", "Only the nearest neighbours are listed, so longer bonds may be left out."], "caution": "Some of these results are doubtful; see the notes after them.", "values": {"host_band_gap_eV": 1.43, "stable_charges": [0, -1], "transition_levels": [{"charges": "0/-1", "above_valence_band_eV": 0.02, "below_conduction_band_eV": 1.42, "kind": "shallow acceptor"}], "formation_energy_with_fermi_level_at_valence_band_top_eV": {"0": 1.68, "-1": 1.7}, "formation_energy_with_fermi_level_in_mid_gap_eV": 0.99, "growth_for_these_energies": {"favours_the_defect": "most", "chemical_potentials_from_elements_at_0_K_eV": {"N": -1.03, "O": -4.66}, "in_equilibrium_with": ["N₂ gas at 1000 K and 1 bar", "solid LaZn₃P₃ (structure by analogy)", "solid LaP from the Materials Project", "solid LaZn₁₃ from the Materials Project"]}}, "structure": {"origin_choice": 2, "cell": {"a": 4.028, "c": 8.94}, "sites": [["La", "2c", 0.25, 0.25, 0.3608], ["Zn", "2a", 0.75, 0.25, 0], ["P", "2c", 0.25, 0.25, 0.8388], ["O", "2b", 0.75, 0.25, 0.5]], "relaxed_in": "r²SCAN", "starting_structure": "a calculated one from the Materials Project"}, "ground_state": {"method": "r²SCAN", "program": "our DFT code", "energy_above_hull_meV_per_atom": 0, "magnetic_order": "none"}, "notes_on_the_results": {"notes": ["Aligned by the mean electrostatic potential, HSE06's valence-band top lies 0.29 eV below r²SCAN's, and its conduction-band bottom 0.22 eV above r²SCAN's, whose gap is 0.93 eV with the supercell's settings. Unless it is said below, a deep level stays put while those edges move, so its depth changes by that edge's shift.", "The formation energies and levels are from single points in our DFT code with r²SCAN, at the same k-point, on the structures that VASP relaxed: the perfect cell's and the defect's at charges of +1 and −1. The elements' energies are our DFT code's too, as the chemical potentials are. The structures, the spins, the orbitals that decide which states count and the band masses are VASP's. So are r²SCAN's own gap and band edges above.", "The level (0/−1) is shallow: no deeper state of its hole was found by a search that began in PBEsol, and a hydrogen-like model with a calculated band mass of 0.72 free-electron masses binds it by roughly 0.017 eV.", "At a charge of −1, it has 4 La at 2.31 Å and 4 O at 2.89 Å, where O had 4 La at 2.37 Å and 4 O at 2.85 Å.", "Much of the conduction-band bottom lies on La, whose 4f levels r²SCAN misplaces, so the defect's levels are less sure than usual.", "With the Fermi level at the valence-band top, the formation energy is 2.90 eV at a charge of +1. By these runs that charge is never stable, and in a larger cell the defect may not keep it.", "The remaining notes are on the crystal's structure and ground state.", "At its size, the gap in r²SCAN is typically 20 to 40% too narrow, by our tests, and can be under half the real one."]}, "run_times": {"this_property": ["Our DFT code, r²SCAN single point (8 atoms, 64 k-points): 7 s on 4 vCPUs (AMD EPYC).", "Our DFT code, HSE06 single point with band energies (8 atoms, 147 k-points, bands at 2 k-points): 52 s on 16 vCPUs (AMD EPYC).", "Our DFT code, r²SCAN single point with band energies (8 atoms, 128 k-points, bands at 4 k-points): 7 s on 4 vCPUs (AMD EPYC).", "Our DFT code, r²SCAN DFPT Γ-point phonons, permittivity and Born charges with their ground state (8 atoms, 144 k-points, 486-point k-mesh for the density and further k-points of its own for the field's response): 33 s on 16 vCPUs (AMD EPYC).", "pydefect, finite-size charge corrections, 9 runs: 2 s each on 4 vCPUs, summing to 18 s.", "Our DFT code, r²SCAN single point, 3 runs (64 atoms, 1 k-point): from 65 s (charged cell) to 67 s on 4 vCPUs (Intel Xeon), summing to 3.3 min.", "Its runs, timed or not, include those on the perfect crystal, and any on an element, but not those behind its hull of competing phases."]}}